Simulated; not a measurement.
{"formula": "Ni3Sb(PO4)4", "space_group": "Pm", "property": "plasma frequency and Fermi velocity", "method": {"name": "r²SCAN+U (U = 2.4 eV on Ni)", "program": "The DFT code and BoltzTraP2 26.3.1", "known_error": "In our tests on 28 metals, its plasma frequencies missed the measured ones by 13% in the median and were mostly too high, most of all in the magnets Fe and FeSn, at 1.7 and 2.6 times the measured."}, "notes": ["BoltzTraP2 interpolated the bands from 1584 irreducible k-points. The sums over the Fermi surface are at 300 K, without spin–orbit coupling. The plasma frequency is Drude's, unscreened. All electrons are taken to have one mean free path λ, which isn't calculated. Correlations that make electrons heavier are left out.", "These figures depend on the U, and this method can leave a real Mott insulator metallic.", "These are the figures of the magnetic order that is given, and can change much with that order.", "The remaining notes are on the crystal's structure and ground state.", "r²SCAN+U can choose the wrong magnetic order, or give one to a crystal that really has none."], "caution": "Some of these results are doubtful; see the notes after them.", "structure": {"cell": {"a": 4.767, "b": 5.727, "c": 9.745, "beta": 89.77}, "sites": [["Ni", "1a", 0, 0, 0], ["Ni", "1a", 0.3675, 0, 0.5079], ["Ni", "1b", 0.5054, 0.5, 0.9661], ["Sb", "1b", 0.8776, 0.5, 0.4506], ["P", "1a", 0.56, 0, 0.8245], ["P", "1a", 0.834, 0, 0.3103], ["P", "1b", 0.0584, 0.5, 0.1368], ["P", "1b", 0.3034, 0.5, 0.6464], ["O", "1a", 0.1396, 0, 0.3421], ["O", "1a", 0.2417, 0, 0.8429], ["O", "1a", 0.6057, 0, 0.6691], ["O", "1a", 0.7547, 0, 0.1634], ["O", "1b", 0.1372, 0.5, 0.2979], ["O", "1b", 0.2641, 0.5, 0.7954], ["O", "1b", 0.6167, 0.5, 0.6054], ["O", "1b", 0.7453, 0.5, 0.133], ["O", "2c", 0.1455, 0.2966, 0.5658], ["O", "2c", 0.2085, 0.29, 0.0701], ["O", "2c", 0.6792, 0.211, 0.3915], ["O", "2c", 0.7092, 0.21, 0.8948]], "relaxed_in": "r²SCAN+U (U = 2.4 eV on Ni)", "starting_structure": "a calculated one from the Alexandria database"}, "values": {"plasma_frequency_eV": 0.3, "rms_fermi_velocity_1e5_m_per_s": 0.9, "resistivity_times_mean_free_path_1e-16_ohm_m2": 571, "lowest_plasma_frequency_eV": 0.04, "highest_plasma_frequency_eV": 0.38, "resistivity_times_mean_free_path_along_best_axis_1e-16_ohm_m2": 335, "resistivity_times_mean_free_path_along_worst_axis_1e-16_ohm_m2": null, "spin_polarisation_of_current_percent": 100}, "ground_state": {"method": "r²SCAN+U", "program": "dft", "energy_above_hull_meV_per_atom": 101, "magnetic_order": "ferromagnetic", "kind_of_order_is_decided_in_this_method": false}, "notes_on_the_results": {"notes": ["The plasma frequency is 0.38 eV along b, 0.35 along a and 0.04 along c, with a root mean square of 0.30.", "The resistivity times λ is 335 × 10⁻¹⁶ Ω m² along b, 452 along a and 19000 along c, with a harmonic mean of 571. A product of over 999 isn't given as a value, since it is only rough, and the k-mesh's noise can make it far too low.", "The mean plasma frequency is 0.30 eV for the majority spin and 0.00 eV for the minority spin, which add in squares. In these sums the two spins have 0.05 and 0.00 states per eV and atom. With one relaxation time, the current's spin polarisation is 100%, in favour of the majority spin.", "A plasma frequency under 0.2 eV may be mostly the k-mesh's noise.", "In this method it has few carriers, whose number rests on a slight overlap of the bands, so these figures are only rough.", "The remaining notes are on the crystal's structure and ground state.", "The magnetic order is undecided, since the lowest states are too close to rank with confidence.", "The crystal comes out as a metal with its U, which suits insulators: a U favours moments, and an order of charges or orbitals that would open a gap can be missed."]}, "run_times": {"this_property": ["r²SCAN+U single point with band energies, 11 runs (24 atoms, 336 k-points, spin-polarised): from 94 s (bands at 84 k-points) to 3.3 min (bands at 396 k-points) on 16 vCPUs (AMD EPYC), summing to 24 min.", "BoltzTraP2, band interpolation and Boltzmann transport, 4 runs (24 atoms, 4 bands): from 2 s (225 irreducible k-points) to 12 s (1,584 irreducible k-points) on 4 vCPUs, summing to 20 s.", "Together these used 6.5 vCPU-hours."]}}